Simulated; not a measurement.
{"formula": "Li2TlBr3", "space_group": "P-4m2", "property": "effective masses", "method": {"name": "r²SCAN+rVV10 without spin–orbit coupling or phonons, as the bare bands' conductivity masses, averaged over each edge's carriers at 300 K", "program": "The DFT code and BoltzTraP2 26.3.1", "known_error": "Without spin–orbit coupling, masses in compounds of Tl, Pb, Bi, Po or At can be far off, and in our tests on two lead chalcogenides were about four times the measured ones or more."}, "notes": ["A carrier's mass is the harmonic mean over directions.", "The distance to the next band is the least at one k-point, among the states within 0.1 eV of the edge.", "Spin–orbit coupling on its heavy atoms can change the masses markedly.", "Coordinates of k are in the reciprocal axes of the conventional cell.", "The remaining notes are on the crystal's structure and ground state.", "Without spin–orbit coupling, the gap in r²SCAN+rVV10 of a halide of Tl or Pb is typically about 10% too narrow.", "With spin–orbit coupling a gap in r²SCAN+rVV10 is usually too narrow, so it needn't be nearer the real one than the gap without."], "values": {"electron_mass_mₑ": 0.41, "electron_masses_by_direction_mₑ": {"in the ab plane": 0.34, "along c": 0.68}, "electron_density_of_states_mass_mₑ": 0.41, "effective_density_of_conduction_states_at_300_K_per_cm3": 6.6e+18, "conduction_bottom_at": "Z", "distance_to_the_next_conduction_band_eV": 1.92, "hole_mass_mₑ": 1.4, "hole_masses_by_direction_mₑ": {"in the ab plane": 1.1, "along c": 3.7}, "hole_density_of_states_mass_mₑ": 4.0, "effective_density_of_valence_states_at_300_K_per_cm3": 2e+20, "valence_top_at": "near k = (0.16, 0.14, 0.04)", "distance_to_the_next_valence_band_eV": 0.32}, "structure": {"cell": {"a": 4.006, "c": 9.94}, "sites": [["Li", "2g", 0, 0.5, 0.3503], ["Tl", "1a", 0, 0, 0], ["Br", "1d", 0, 0, 0.5], ["Br", "2f", 0.5, 0.5, 0.1949]], "relaxed_in": "r²SCAN+rVV10", "starting_structure": "a calculated one, made by putting other elements into a structure from the Materials Project or the Crystallography Open Database and relaxing it with the learned potential PET-OMat"}, "ground_state": {"method": "r²SCAN+rVV10", "program": "dft", "energy_above_hull_meV_per_atom": 24, "magnetic_order": "none"}, "run_times": {"this_property": ["r²SCAN+rVV10 single point with band energies, 3 runs (6 atoms, 64 k-points): from 6 s (bands at 1 k-point) to 13 s (bands at 42 k-points) on 4 vCPUs (Intel Xeon), summing to 27 s.", "r²SCAN+rVV10 single point with band energies, 4 runs (6 atoms, 64 k-points): from 5 s (bands at 209 k-points) to 11 s (bands at 320 k-points) on 16 vCPUs (Intel Xeon), summing to 34 s.", "BoltzTraP2, band interpolation and Boltzmann transport (6 atoms, 6 bands, 500 irreducible k-points): 13 s on 4 vCPUs (AMD EPYC).", "Together these used 12 vCPU-minutes."]}}